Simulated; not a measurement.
{"formula": "ZrIr2Si2", "space_group": "I4/mmm", "property": "Mössbauer parameters", "of": {"nucleus": "193Ir"}, "method": {"name": "r²SCAN", "program": "dft", "known_error": "These runs use's own PAW data, which differ from the ground state's."}, "notes": ["Spin–orbit coupling is left out, which can move the gradients at and beside Ir. In our tests it moved some heavy elements' by next to nothing, and Bi's in Bi₂Se₃ by over half."], "structure": {"cell": {"a": 3.965, "c": 9.845}, "sites": [["Zr", "2a", 0, 0, 0], ["Ir", "4d", 0, 0.5, 0.25], ["Si", "4e", 0, 0, 0.3831]], "relaxed_in": "r²SCAN", "starting_structure": "a calculated one from the Open Quantum Materials Database"}, "values": {"sites": {"Ir": {"isomer_shift_mm_per_s": -0.12, "quadrupole_splitting_mm_per_s": 0.9, "Vzz_1e21_V_per_m2": 5.8, "asymmetry": 0, "Vzz_axis": "along c"}}}, "ground_state": {"method": "r²SCAN", "program": "dft", "energy_above_hull_meV_per_atom": 17, "magnetic_order": "none"}, "notes_on_the_results": {"notes": ["The parameters are for atoms at rest. Velocities are for the γ ray of 73 keV. The splitting has the sign of eQVzz, for the ground level's tabulated quadrupole moment Q of +751 mb (Stone, IAEA, INDC(NDS)-0833, 2021).", "By Löwdin's projections in the DFT code, Ir's d orbitals hold 8.12 electrons, and dxy + dx²−y² − (dxz + dyz)/2 − dz² is −0.10, with z along the axis of Vzz. These counts move charge from anions to cations, so they compare only between sites with like neighbours, and to about 0.03 electron. A positive imbalance makes Vzz more positive, but uneven p orbitals, which aren't counted, often outweigh it.", "The isomer shift is against Ir metal, from the density at the nucleus by a straight line that is fitted to the measured shifts of 7 sites. So few sites make the known error itself unsure, and five of them are complex ions, which we calculated in salts of our own choice."]}, "run_times": {"this_property": ["r²SCAN single point with electric field gradients (5 atoms, 5,400 k-points): 70 s on 4 vCPUs (Intel Xeon).", "r²SCAN single point with electric field gradients on a coarser k-mesh as a check (5 atoms, 3,087 k-points): 16 s on 4 vCPUs (Intel Xeon).", "r²SCAN single point (5 atoms, 1,125 k-points): 13 s on 4 vCPUs (Intel Xeon).", "Together these used 6.6 vCPU-minutes."]}}